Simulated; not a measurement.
{"formula": "TiW5", "space_group": "Cmmm", "property": "Bader charges", "method": {"name": "r²SCAN, with Bader's analysis of the density", "program": "our DFT code", "known_error": "In our tests on over 100 crystals, our DFT code's and VASP's mean charges of an element differed by 0.01 e in the median, and by about 0.3 e at most, in perchlorates, where our DFT code's match a calculation with all the electrons."}, "notes": ["Sites are numbered by element in the order of the structure's list, and are given only where an element's atoms differ by 0.05 e or more.", "A Bader charge is not an oxidation state: in a salt it's usually smaller, and in an alloy it also counts how the atoms share the space.", "Our own script averages the atoms' charges, and gives any maximum of the density on a bond between two like atoms of a non-metal or metalloid to those atoms.", "Electrons between the atoms, as in an electride, count as an atom's unless the density has a maximum there.", "The values leave out spin–orbit coupling."], "caution": "The crystal's structure or ground state is in some doubt; see the notes after the results.", "values": {"mean_charges_e": {"Ti": 1.24, "W": -0.25}, "charges_of_unlike_sites_e": {"W1": -0.48, "W2": -0.12, "W3": -0.26}, "mean_basin_volumes_Å3": {"Ti": 9.5, "W": 17.1}}, "structure": {"cell": {"a": 4.488, "b": 13.413, "c": 3.155}, "sites": [["Ti", "2a", 0, 0, 0], ["W", "2c", 0.5, 0, 0.5], ["W", "4i", 0, 0.3342, 0], ["W", "4j", 0, 0.1683, 0.5]], "relaxed_in": "r²SCAN", "starting_structure": "a calculated one from the Alexandria database"}, "ground_state": {"method": "r²SCAN", "program": "our DFT code", "energy_above_hull_meV_per_atom": 34, "magnetic_order": "none"}, "notes_on_the_results": {"notes": ["The remaining notes are on the crystal's structure and ground state.", "The crystal lies 34 meV per atom above another structure of this formula, one built by analogy with a form of TiTaW₄, in space group Cmmm too but with its atoms arranged differently."]}, "run_times": {"this_property": ["Our DFT code, r²SCAN single point with Bader charges (6 atoms, 936 k-points): 35 s on 4 vCPUs (AMD EPYC)."]}}